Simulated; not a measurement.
{"formula": "LaAg5Ga2", "space_group": "Immm", "property": "optical response and colour of a metal", "method": {"name": "r²SCAN", "program": "dft", "known_error": "In our tests on 21 metals, its reflectance near 633 nm missed the measured one by 4 percentage points in the median, but by 19 to 28 in copper, TiN and AuAl₂, and in an earlier test by 38 in VN."}, "notes": ["The spectrum is that of independent particles, without local fields or spin–orbit coupling. The free electrons' damping isn't calculated, but taken as 0.1 eV. The transitions between bands are smeared by 0.1 eV, and their lifetimes, which would smooth peaks and dips, are left out.", "A reflectance is a flat surface's at normal incidence, and the colour is that of its mirror reflection in daylight. They and ε are means over polarisations. The film is free-standing and has that mean ε, and the sunlight is AM1.5G. The sphere is far smaller than the wavelength, and a value for a range is a mean over photon energy.", "r²SCAN puts the filled d bands of Ag too high, so any transitions from them begin too low, in a true metal by some tenths of an eV. r²SCAN misplaces the f levels of La, so the transitions from or to them are unreliable.", "The lowest plasmon is taken as the first energy at which ε₁ rises through zero with an ε₂ under 2, or under 5 if that zero is sharp. The strongest peak of energy loss can lie far higher. Over 8 eV ε₁ often grazes zero, so the plasmon can be many eV wide, and another zero could have counted. Its energy hasn't been tested against measurement."], "structure": {"cell": {"a": 4.193, "b": 7.619, "c": 10.054}, "sites": [["La", "2a", 0, 0, 0], ["Ag", "2d", 0.5, 0, 0.5], ["Ag", "8l", 0, 0.1854, 0.3542], ["Ga", "4j", 0.5, 0, 0.2406]], "relaxed_in": "r²SCAN", "starting_structure": "a calculated one from the Alexandria database"}, "values": {"unscreened_plasma_energy_of_free_electrons_eV": 4.89, "least_unscreened_plasma_energy_over_polarisations_eV": 4.48, "polarisation_of_plasmon_and_onset": "along a", "lowest_plasmon_eV": 10.08, "interband_onset_eV": null, "reflectance_percent": {"450 nm": 56, "550 nm": 65, "633 nm": 71, "650 nm": 72}, "permittivity_at_633_nm": {"ε1": -13, "ε2": 13}, "interband_ε2": {"0.5 eV": 84, "0.75 eV": 53, "1 eV": 38, "1.25 eV": 29, "1.5 eV": 23, "2 eV": 12, "3 eV": 5.9, "5 eV": 6.6}, "plasmonic_quality_−ε1/ε2_at_633_nm": 1.0, "colour_CIELAB": {"L*": 85, "a*": 0, "b*": 8, "C*": 8}, "sunlight_absorbed_by_an_opaque_piece_percent": 31, "daylight_through_a_10_nm_film_percent": 35, "width_of_hyperbolic_range_eV": 0.0, "absorption_of_a_small_sphere_in_water_um2_per_um3": {"400 to 700 nm": 29, "700 to 1350 nm": 4.0}, "mean_interband_ε2_from_800_to_2500_nm": 42}, "ground_state": {"method": "r²SCAN", "program": "dft", "energy_above_hull_meV_per_atom": 98, "magnetic_order": "none"}, "notes_on_the_results": {"notes": ["The free electrons' plasma energy is 4.89 eV (5.4 along a, 4.7 along b and 4.5 along c). The plasmon is given for light polarised along a, where the crystal conducts best. With the transitions between bands, the lowest plasmon lies at 10.08 eV, where that polarisation's ε₁ rises through zero and ε₂, with the free electrons' part, is 1.5.", "Up to 8 eV, the mean ε₂ of the transitions between bands has a local peak of 7.9 at 4.7 eV. For light polarised along a, the ε₂ of the transitions between bands is already over 1 at 0.3 eV, the lowest energy that is looked at, so no onset is given. A clear window, in which it stays under 1 just above the plasmon, is looked for only where the plasmon lies under 5 eV.", "At 633 nm, depending on the polarisation, it reflects 73% along a, 69% along b and 71% along c, a contrast of 4 points.", "Between 0.5 and 5 eV, a small sphere of it in water absorbs with its most prominent peak at 3.28 eV, where its cross-section for each volume is 57 μm² per μm³ and ε is −1.5 + 4.6i for the polarisation that absorbs most. By 5 eV that cross-section has risen further, to 75. The sphere's plasmon needs ε₁ near −3.5 and a small ε₂.", "From 3.28 eV to 4.48 eV, ε₁ is negative for one polarisation and positive for another, and that is the widest of several such stretches. But to count as hyperbolic it has to be larger in size than ε₂ in both, and no such range is 0.05 eV wide. Within that stretch it comes nearest at 3.56 eV, where ε is −1.5 + 5.7i along a, 0.56 + 4.9i along b and 1.7 + 7.0i along c."]}, "run_times": {"this_property": ["r²SCAN single point with independent-particle optics (8 atoms, 432 k-points, 216-point k-mesh for the optics, 127 bands, k·p interpolation between the k-points): 99 s on 4 vCPUs (AMD EPYC)."]}}